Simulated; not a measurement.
{"formula": "Be2Sn2As3P", "space_group": "C2", "property": "electric field gradients and quadrupole couplings", "method": {"name": "r²SCAN", "program": "dft", "known_error": "In our tests on 74 crystals, 83 quadrupole couplings of various elements lay typically 10% from the measured ones, and within 25% four times in five, though small ones can be far off."}, "notes": ["The gradients are for atoms at rest. Vzz is the tensor's principal value of largest size. A coupling is the size of eQVzz/h, for the isotope's tabulated quadrupole moment Q (Stone, IAEA, INDC(NDS)-0833, 2021). A site's number counts its element's sites in the structure's order.", "Spin–orbit coupling is left out, which can move the gradients at and beside Sn. In our tests it moved some heavy elements' by next to nothing, and Bi's in Bi₂Se₃ by over half."], "caution": "Some of these results are doubtful; see the notes after them.", "structure": {"cell": {"a": 12.473, "b": 5.562, "c": 5.56, "beta": 116.28}, "sites": [["Be", "4c", 0.1214, 0, 0.3804], ["Sn", "4c", 0.1241, 0.4877, 0.87], ["As", "2a", 0, 0.7955, 0], ["As", "4c", 0.2499, 0.7439, 0.6951], ["P", "2b", 0, 0.1954, 0.5]], "relaxed_in": "r²SCAN", "starting_structure": "a calculated one from the Open Quantum Materials Database"}, "values": {"sites": {"Be": {"Vzz_1e21_V_per_m2": -0.118, "asymmetry": 0.34, "isotope": "9Be", "quadrupole_coupling_size_MHz": 0.151, "highest_NQR_line_MHz": 0.077}, "Sn": {"Vzz_1e21_V_per_m2": 1.37, "asymmetry": 0.9}, "As1": {"Vzz_1e21_V_per_m2": -20.1, "asymmetry": 0.41, "Vzz_axis": "at 30° to its shortest bond (to Be)", "isotope": "75As", "quadrupole_coupling_size_MHz": 151, "highest_NQR_line_MHz": 77.5}, "As2": {"Vzz_1e21_V_per_m2": -20.0, "asymmetry": 0.44, "Vzz_axis": "at 28° to its shortest bond (to Be)", "isotope": "75As", "quadrupole_coupling_size_MHz": 151, "highest_NQR_line_MHz": 77.7}, "P": {"Vzz_1e21_V_per_m2": -7.97, "asymmetry": 0.53}}}, "ground_state": {"method": "r²SCAN", "program": "dft", "energy_above_hull_meV_per_atom": 3, "magnetic_order": "none"}, "notes_on_the_results": {"notes": ["By Löwdin's projections, As1's p orbital along the axis of Vzz holds 1.33 electrons, and the two across it 1.12 each on average; As2's p orbital along the axis of Vzz holds 1.33 electrons, and the two across it 1.12 each on average. These counts move charge from anions to cations, so they compare only between sites with like neighbours, and to about 0.03 electron. They can explain a change of tens of percent in a gradient, but no smaller one.", "Where the asymmetry is near 1, Vzz's sign and axis say little.", "The remaining notes are on the crystal's structure and ground state.", "At its size, the gap in r²SCAN is typically 20 to 40% too narrow, by our tests, and can be under half the real one."]}, "run_times": {"this_property": ["r²SCAN single point with electric field gradients (8 atoms, 245 k-points): 13 s on 4 vCPUs (AMD EPYC).", "r²SCAN single point (8 atoms, 245 k-points): 18 s on 4 vCPUs (AMD EPYC).", "Together these used 2.1 vCPU-minutes."]}}